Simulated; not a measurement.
{"formula": "GdMnO3", "space_group": "Pnma", "property": "relaxed structure and ground state", "method": {"name": "r²SCANh", "program": "dft", "in_general": "The crystal is relaxed with density functional theory in a plane-wave PAW code, using r²SCANh, a hybrid of r²SCAN with a tenth of exact exchange, with spin. DFT starts from a learned potential's guess (PET-MAD or PET-OMat) where that lies near the starting structure, and from the starting structure too where the guess goes far. A few collinear magnetic orders are tried wherever a moment survives, and the relaxation keeps the starting symmetry unless such an order lowers it. All this is at 0 K, for perfectly ordered crystals, without zero-point energy, spin–orbit coupling, a Hubbard U or long-range dispersion forces. Here r²SCAN relaxes each crystal first and searches its magnetic orders. r²SCANh then relaxes it again on a coarser k-mesh, and its energy is corrected to the usual mesh by the change that r²SCAN shows between the two. That leaves an error of about 2 meV per atom in an insulator, and up to 20 in a metal. Where both functionals give a crystal no moments and a gap of over 0.15 eV, and r²SCAN shows that the coarser mesh displaces its structure, that is corrected in the same way."}, "values": {"volume_Å3_per_atom": 11.55, "density_g_per_cm3": 7.48, "formation_energy_eV_per_atom": -2.984, "band_gap_eV": 1.35, "least_direct_gap_eV": 1.35, "magnetic_order": "ferrimagnetic", "net_spin_moment_μB_per_formula_unit": 3.0, "largest_atomic_spin_moment_μB": 6.87}, "structure": {"cell": {"a": 5.863, "b": 7.413, "c": 5.315}, "sites": [["Gd", "4c", 0.0815, 0.25, 0.4831], ["Mn", "4a", 0, 0, 0], ["O", "4c", 0.468, 0.25, 0.6045], ["O", "8d", 0.1742, 0.5506, 0.7066]], "relaxed_in": "r²SCANh", "starting_structure": "a measured one from the Crystallography Open Database", "before_relaxation": {"space_group": "Pnma", "cell": {"a": 5.866, "b": 7.431, "c": 5.318}, "sites": [["Gd", "4c", 0.0807, 0.25, 0.4834], ["Mn", "4a", 0, 0, 0], ["O", "4c", 0.471, 0.25, 0.603], ["O", "8d", 0.1754, 0.5508, 0.7057]]}}, "measured": ["Measured at an unlisted temperature: a = 5.866 Å, b = 7.431 Å and c = 5.318 Å (Mori et al., Materials Letters 54, 238, 2002; COD 1531806). The relaxed volume is 0.3% smaller. In the measured cell, the relaxed fractional coordinates put every atom within 0.02 Å of its measured place."], "notes_on_the_results": {"notes": ["Relaxed GdMnO₃: space group Pnma, 20 atoms in the primitive cell, 11.55 Å³ per atom, 7.48 g/cm³", "Neighbours: Gd has 8 O at 2.29 to 2.58 Å [1 more O at 3.19 Å]. Mn has 6 O (2 at 1.90, 2 at 1.94 and 2 at 2.23 Å) [MnO₆ octahedron, uneven bonds, angles 86 to 94°]. O1 has 2 Mn at 1.94 Å (145° apart) and 2 Gd at 2.29 and 2.36 Å. O2 has 2 Mn at 1.90 and 2.23 Å and 3 Gd (1 at 2.33, 1 at 2.53 and 1 at 2.58 Å). The shortest Gd–Mn distance is 3.08 Å, Mn–Mn 3.71 Å and Gd–Gd 3.83 Å.", "Formation energy: −2.984 eV per atom, from ferromagnetic hcp Gd (space group P6_3/mmc), antiferromagnetic δ-Mn (space group Im-3m, not its usual form) and O₂ molecules.", "Magnetism: ferrimagnetic, with a net moment of 3.00 μB per formula unit (μ₀M = 0.605 T). Spins are opposed in all of the Gd–Mn pairs at 3.08 Å and in all at 3.20 Å. The pairs of Mn spins that O bridges at over 140° are Mn–O–Mn at 3.71 Å (145°) and 3.96 Å (146°). The moments within atomic spheres, whose radii are about 0.4 of each atom's shortest bond and so grow with it, are Gd 6.87, Mn −3.30, O1 −0.04, O2 −0.08 μB. r²SCAN searched the magnetic orders from 37 collinear starts, and its best with opposed spins was then relaxed in r²SCANh, as were parallel spins. In r²SCANh it lies 10.6 meV per Gd or Mn atom below them. In r²SCAN itself, the best order with opposed spins lies 13.8 meV per Gd or Mn atom below parallel spins. The parallel state has little or no gap there.", "r²SCAN had relaxed the crystal to 11.58 Å³ per atom.", "Band gap (r²SCANh): 1.35 eV, direct, at a point near k = (0, 0, 0.19). Both edges belong to the minority spin. The conduction bands are as low at Γ, to within 0.01 eV. On this structure r²SCAN's gap is 0.33 eV, and direct. Here k is in the reciprocal axes of the conventional cell."]}, "run_times": {"this_calculation": ["r²SCAN single point, 8 runs (20 atoms, spin-polarised): from 33 s (32 k-points) to 51 s (72 k-points, light settings) on 4 vCPUs (Intel Xeon), summing to 5.5 min.", "r²SCAN single point, 40 runs (spin-polarised): from 6 s (20 atoms, 72 k-points, light settings) to 72 s (40 atoms, 96 k-points) on 16 vCPUs, summing to 11 min.", "r²SCAN relaxation, 2 runs (spin-polarised): 19 s (20 atoms, 72 k-points, 6 steps) and 1.9 min (40 atoms, 36 k-points, 5 steps) on 16 vCPUs (AMD EPYC).", "r²SCANh single point, 3 runs (20 atoms, spin-polarised): from 67 s (36 k-points) to 82 s (32 k-points) on 16 vCPUs (Intel Xeon), summing to 3.8 min.", "PBEsol+U single point, 4 runs (20 atoms, 18 k-points, spin-polarised): 7 to 20 s each on 4 vCPUs (Intel Xeon), summing to 54 s.", "PBEsol+U search for the lowest filling of the orbitals, 2 runs (20 atoms, 18 k-points, spin-polarised, light settings): 20 to 41 s each on 4 vCPUs (Intel Xeon).", "r²SCANh single point, 2 runs (20 atoms, 32 k-points, spin-polarised): 2.7 to 4.4 min each on 16 vCPUs (Intel Xeon).", "r²SCANh relaxation, 2 runs (20 atoms, 32 k-points, spin-polarised): 2.7 min (4 steps) and 3.5 min (5 steps) on 16 vCPUs (Intel Xeon).", "r²SCAN single point with band energies, 2 runs (20 atoms, 160 k-points, spin-polarised): 16 s (bands at 9 k-points) and 28 s (bands at 127 k-points) on 16 vCPUs (Intel Xeon).", "r²SCANh single point with band energies (20 atoms, 36 k-points, bands at 1 k-point, spin-polarised): 44 s on 16 vCPUs (Intel Xeon).", "Together these used 9.1 vCPU-hours."]}}